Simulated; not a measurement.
{"formula": "TlPt2Se3", "space_group": "P-3m1", "property": "point defect", "of": {"defect": "F on Se's site"}, "method": {"name": "HSE06 supercell at one k-point, with the atoms held where r²SCAN left them after a search in PBEsol, and corrected for its size", "program": "VASP 6.6.1, with our DFT code for the band gap and the permittivities, our DFT code for the step to the valence-band top, and pydefect 0.10.1 for the correction", "known_error": "Twenty donors' levels were 0.13 eV from measured ones on average, but the eight deeper than 0.1 eV were 0.3 off and the worst 1.2. Any check of this hybrid's levels against measurement, here or in the notes, used r²SCAN's step from the supercell's highest filled level to the valence-band top. None was repeated with the hybrid's own step, which is used here. That step is calculated in our DFT code, and is taken to be the same in VASP."}, "notes": ["Charges from +1 to −1 were calculated, in a supercell of 48 atoms whose images lie 9.6 Å apart. There, at one mean-value k-point, away from Γ, VASP relaxed twelve defect structures with PBEsol, and then, with r²SCAN, the best at each charge that the defect held. A relaxation stops, often at its first step in the second functional, once it is predicted to gain under 4 meV more in the first or 8 meV in the second, and that gain is counted. One that runs out of steps may have up to 50 meV left. The size correction (after Kumagai and Oba) uses a static permittivity of 18 to 20 by axis.", "Only the nearest neighbours are listed, so longer bonds may be left out."], "caution": "The crystal's structure or ground state is in some doubt; see the notes after the results.", "structure": {"cell": {"a": 7.465, "c": 6.019}, "sites": [["Tl", "2d", "1/3", "2/3", 0.3448], ["Pt", "1a", 0, 0, 0], ["Pt", "3e", 0.5, 0, 0], ["Se", "6i", 0.1695, 0.8305, 0.7916]], "relaxed_in": "r²SCAN", "starting_structure": "a calculated one from the Materials Project"}, "values": {"host_band_gap_eV": 0.99, "stable_charges": [1, 0, -1], "transition_levels": [{"charges": "+1/0", "above_valence_band_eV": 0.22, "below_conduction_band_eV": 0.77}, {"charges": "0/-1", "above_valence_band_eV": 0.77, "below_conduction_band_eV": 0.22}]}, "ground_state": {"method": "r²SCAN", "program": "our DFT code", "energy_above_hull_meV_per_atom": 0, "magnetic_order": "none"}, "notes_on_the_results": {"notes": ["VASP then ran HSE06 on three of the defect's structures and on the perfect cell, with the atoms held. Those are the states that were stable in r²SCAN or might become so, and the hybrid hasn't tested any other charge. The valence-band top is the perfect cell's highest level, moved by HSE06's own step from its k-point to the true top, and the gap of 1.0 eV is HSE06's by our DFT code. These values leave out spin–orbit coupling, which narrows the ground state's gap by 0.03 eV. The step from the perfect cell's highest filled level to the valence-band top is 0.38 eV, by two HSE06 runs in our DFT code on r²SCAN's structures: the perfect supercell at its one k-point, and the crystal's own cell on a k-mesh. Having only one k-point shifts that level, usually downwards through the exact exchange, and counting the step from it cancels that error.", "As the Fermi level rises through the gap, the defect's charge goes from +1 to 0, then −1. (+1/0) lies 0.22 eV above the valence-band top and 0.77 eV below the conduction-band bottom. (0/−1) lies 0.77 eV above the valence-band top and 0.22 eV below the conduction-band bottom.", "Counting from the valence-band top, the study from r²SCAN's energies, in the same gap, has (+1/0) at 0.29 eV; (0/−1) at 0.73 eV.", "At a charge of +1, it has 2 Pt at 2.18 Å, where Se had 3 Pt at 2.48 to 2.53 Å (of which 1 Pt is now 2.77 Å away), and lies 0.4 Å off the site. At a charge of 0, with one unpaired electron and 74% of the atoms' spin on one Pt and one Se, it has 2 Pt at 2.17 Å, where Se had 3 Pt at 2.48 to 2.53 Å (of which 1 Pt is now 2.94 Å away), and lies 0.5 Å off the site. At a charge of −1, it has 2 Pt at 2.17 Å, where Se had 3 Pt at 2.48 to 2.53 Å (of which 1 Pt is now 3.02 Å away), and lies 0.6 Å off the site.", "The remaining notes are on the crystal's structure and ground state.", "Without spin–orbit coupling, a narrow gap in r²SCAN of a compound of Sb, Te, Hg or Tl can be too wide as well as too narrow."]}, "run_times": {"this_property": ["Our DFT code, r²SCAN single point, 2 runs (12 atoms): 5 s (36 k-points) and 16 s (150 k-points) on 4 vCPUs.", "Our DFT code, HSE06 single point with band energies (12 atoms, 80 k-points, bands at 7 k-points): 3.2 min on 16 vCPUs (AMD EPYC).", "Our DFT code, HSE06 single point (12 atoms, 80 k-points): 78 s on 16 vCPUs (AMD EPYC).", "Our DFT code, r²SCAN single point with band energies (12 atoms, 80 k-points, bands at 4 k-points): 11 s on 4 vCPUs (AMD EPYC).", "Our DFT code, r²SCAN DFPT Γ-point phonons, permittivity and Born charges with their ground state (12 atoms, 5×5×5 k-mesh, 175-point k-mesh for the density and further k-points of its own for the field's response): 99 s on 16 vCPUs (AMD EPYC).", "pydefect, finite-size charge corrections, 12 runs: 2 to 4 s each on 4 vCPUs, summing to 30 s.", "Our DFT code, HSE06 single point of the perfect supercell for the step to the valence-band top (48 atoms, 1 k-point): 16 s on 16 vCPUs (Intel Xeon).", "Our DFT code, HSE06 single point with band edges for the step to the valence-band top (12 atoms, 64 k-points): 2.9 min on 16 vCPUs (Intel Xeon).", "Its runs, timed or not, include those on the perfect crystal, and the semilocal search for the defect's structures."]}}